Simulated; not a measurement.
{"formula": "Hf2Pd2GaBi", "space_group": "I-42d", "property": "band gap", "method": {"name": "HSE06, without phonons or spin–orbit coupling, but for the values that name the coupling", "program": "dft", "known_error": "In our tests on nine compounds of Pd, Pt or Ir without moments, none an oxide, fluoride or chloride, HSE06 missed the measured gap by 0.3 eV on average, either way."}, "notes": ["The change that spin–orbit coupling makes to the gap is from HSE06 made self-consistent with it."], "values": {"band_gap_eV": 0.49, "gap_type": "direct", "valence_top_at": "Γ", "conduction_bottom_at": "Γ", "least_direct_gap_eV": 0.49, "band_gap_with_spin_orbit_eV": 0.49, "least_direct_gap_with_spin_orbit_eV": 0.49}, "structure": {"cell": {"a": 6.305, "c": 12.529}, "sites": [["Hf", "8c", 0, 0, 0.2428], ["Pd", "8d", 0.2382, 0.25, 0.125], ["Ga", "4a", 0, 0, 0], ["Bi", "4b", 0, 0, 0.5]], "relaxed_in": "r²SCAN", "starting_structure": "a calculated one from the Open Quantum Materials Database"}, "ground_state": {"method": "r²SCAN", "program": "dft", "energy_above_hull_meV_per_atom": 11, "band_gap_eV": 0.42, "band_gap_with_spin_orbit_eV": 0.41, "magnetic_order": "none"}, "notes_on_the_results": {"notes": ["The coupling changes the ground state's gap by at most a third, and on average narrows its direct gaps by under a third of the least one, so the bands are taken not to be inverted by it."]}, "run_times": {"this_property": ["HSE06 single point with band energies (12 atoms, 75 k-points, bands at 2 k-points): 55 s on 16 vCPUs (AMD EPYC).", "HSE06+SOC single point with band energies (12 atoms, 75 k-points, bands at 1 k-point): 3.3 min on 32 vCPUs (AMD EPYC).", "Together these used 2.0 vCPU-hours."]}}